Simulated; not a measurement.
{"formula": "CsEuBr3", "space_group": "Pnma", "property": "electronic permittivity and Born charges", "method": {"name": "HSE06 perturbation theory, with the ions held, on the structure from r²SCAN+rVV10, in its magnetic order", "program": "dft", "known_error": "In our tests of HSE06 on 15 magnetic insulators, beside four in which it gave no value or didn't finish, the electronic permittivity was typically 6% from the measured one, and no crystal's mean error was much over 10%, except in two compounds of Eu, whose values were 20 and 51% too high."}, "notes": ["The indices and the reflectance, at normal incidence, hold well below the gap and above the vibrations, and the polarisability is by Clausius and Mossotti's relation. A single permittivity is a mean over directions, and the single index and the reflectance follow from the mean electronic permittivity. The principal indices are listed lowest first, and the birefringence is their spread.", "Tensors have x along a and y in the plane of a and b, and a Born tensor is that of the atom at its site's listed position, with a row for each direction of the field. An element's sites are numbered in the structure's order.", "The structure's stability wasn't tested in HSE06.", "The remaining notes are on the crystal's structure and ground state.", "r²SCAN can make the volume of a compound of divalent Eu 5% too small.", "r²SCAN puts europium's filled 4f states too high, so the real gap may be much wider than r²SCAN's.", "r²SCAN+rVV10 can choose the wrong magnetic order, or give one to a crystal that really has none."], "caution": "Some of these results are doubtful; see the notes after them.", "structure": {"cell": {"a": 8.345, "b": 11.693, "c": 8.01}, "sites": [["Cs", "4c", 0.0612, 0.25, 0.4818], ["Eu", "4a", 0, 0, 0], ["Br", "4c", 0.4924, 0.25, 0.5681], ["Br", "8d", 0.1998, 0.5352, 0.6959]], "relaxed_in": "r²SCAN+rVV10", "starting_structure": "a measured one from the Crystallography Open Database"}, "values": {"electronic_permittivity": 2.92, "refractive_index": 1.71, "principal_refractive_indices": [1.703, 1.71, 1.714], "birefringence": 0.011, "reflectance_below_the_gap": 0.069, "electronic_polarisability_Å3_per_formula_unit": 18.2, "electronic_permittivity_tensor": [[2.92, 0, 0], [0, 2.94, 0], [0, 0, 2.9]], "born_charges_e": [{"site": "Cs", "mean": 1.29, "tensor": [[1.27, 0, 0.06], [0, 1.33, 0], [0.07, 0, 1.28]]}, {"site": "Eu", "mean": 2.5, "tensor": [[2.54, -0.02, -0.09], [0.01, 2.52, -0.07], [0.1, 0.13, 2.44]]}, {"site": "Br1", "mean": -1.26, "tensor": [[-0.86, 0, -0.06], [0, -1.98, 0], [-0.03, 0, -0.94]]}, {"site": "Br2", "mean": -1.26, "tensor": [[-1.47, 0.03, 0.51], [0.03, -0.93, -0.03], [0.51, -0.04, -1.39]]}]}, "ground_state": {"method": "r²SCAN+rVV10", "program": "dft", "energy_above_hull_meV_per_atom": 19, "magnetic_order": "ferromagnetic", "kind_of_order_is_decided_in_this_method": false}, "notes_on_the_results": {"notes": ["Where the gap without exact exchange is narrow or closed, as it is here, HSE06's electronic permittivity can be far off.", "The remaining notes are on the crystal's structure and ground state.", "The magnetic order is undecided, since the lowest states are too close to rank with confidence.", "The gap depends on the order: in r²SCAN+rVV10 and on the same k-points, another state, with opposed spins and no net moment, has a gap that is 0.08 eV wider."]}, "run_times": {"this_property": ["HSE06 single point (20 atoms, 18 k-points, spin-polarised): 95 s on 16 vCPUs (AMD EPYC).", "HSE06 DFPT permittivity and Born charges with their ground state (20 atoms, 18 k-points, further k-points of its own for the field's response, spin-polarised): 14 min on 32 vCPUs (AMD EPYC).", "Together these used 7.9 vCPU-hours."]}}